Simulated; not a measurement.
{"formula": "ScPt2Al2", "space_group": "P2_1/m", "property": "electric field gradients and quadrupole couplings", "method": {"name": "r²SCAN", "program": "dft", "known_error": "These runs use's own PAW data, which differ from the ground state's."}, "notes": ["The gradients are for atoms at rest. Vzz is the tensor's principal value of largest size. A coupling is the size of eQVzz/h, for the isotope's tabulated quadrupole moment Q (Stone, IAEA, INDC(NDS)-0833, 2021). A site's number counts its element's sites in the structure's order.", "Spin–orbit coupling is left out, which can move the gradients at and beside Pt. In our tests it moved some heavy elements' by next to nothing, and Bi's in Bi₂Se₃ by over half."], "caution": "Some of these results are doubtful; see the notes after them.", "structure": {"cell": {"a": 4.851, "b": 4.436, "c": 8.236, "beta": 103.08}, "sites": [["Sc", "2e", 0.1707, 0.25, 0.2733], ["Pt", "2e", 0.1198, 0.25, 0.9121], ["Pt", "2e", 0.6908, 0.25, 0.5217], ["Al", "2e", 0.2361, 0.25, 0.634], ["Al", "2e", 0.6442, 0.25, 0.9773]], "relaxed_in": "r²SCAN", "starting_structure": "a calculated one from the Alexandria database"}, "values": {"sites": {"Sc": {"Vzz_1e21_V_per_m2": 7.06, "asymmetry": 0.05, "isotope": "45Sc", "quadrupole_coupling_size_MHz": 37.6, "highest_NQR_line_MHz": 8.05}, "Pt1": {"Vzz_1e21_V_per_m2": 4.69, "asymmetry": 0.94, "Vzz_axis": "at 23° to its shortest bond (to Al)"}, "Pt2": {"Vzz_1e21_V_per_m2": 14.2, "asymmetry": 0.69, "Vzz_axis": "at 66° to its shortest bond (to Al)"}, "Al1": {"Vzz_1e21_V_per_m2": -3.15, "asymmetry": 0.13, "isotope": "27Al", "quadrupole_coupling_size_MHz": 11.2, "highest_NQR_line_MHz": 3.34}, "Al2": {"Vzz_1e21_V_per_m2": 4.8, "asymmetry": 0.72, "isotope": "27Al", "quadrupole_coupling_size_MHz": 17.0, "highest_NQR_line_MHz": 4.71}}}, "ground_state": {"method": "r²SCAN", "program": "dft", "energy_above_hull_meV_per_atom": 82, "magnetic_order": "none"}, "notes_on_the_results": {"notes": ["By Löwdin's projections in the DFT code, Pt1's d orbitals hold 9.02 electrons, and dxy + dx²−y² − (dxz + dyz)/2 − dz² is −0.04, with z along the axis of Vzz; Pt2's d orbitals hold 9.06 electrons, and dxy + dx²−y² − (dxz + dyz)/2 − dz² is −0.07, with z along the axis of Vzz. These counts move charge from anions to cations, so they compare only between sites with like neighbours, and to about 0.03 electron. A positive imbalance makes Vzz more positive, but uneven p orbitals, which aren't counted, often outweigh it.", "The gradient at Pt1 and Pt2 is what is left of large parts that cancel.", "At Sc, Al1 and Al2, a coarser mesh of k-points may change the gradient by up to a quarter, or by 0.04 × 10²¹ V/m² where it is small.", "We haven't compared a gradient at Pt1 and Pt2 with measurement, so the known error doesn't cover it.", "Where the asymmetry is near 1, Vzz's sign and axis say little."]}, "run_times": {"this_property": ["r²SCAN single point with electric field gradients (10 atoms, 2,380 k-points): 77 s on 16 vCPUs (Intel Xeon).", "r²SCAN single point with electric field gradients on a coarser k-mesh as a check (10 atoms, 1,080 k-points): 1.8 min on 4 vCPUs (Intel Xeon).", "r²SCAN single point (10 atoms, 528 k-points): 12 s on 16 vCPUs (AMD EPYC).", "Together these used 31 vCPU-minutes."]}}